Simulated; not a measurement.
{"formula": "Ni2GaO2(BO3)", "space_group": "Pbam", "property": "dielectric response", "method": {"name": "r²SCAN+U (U = 2.4 eV on Ni) finite displacements for the vibrations and the Born charges, by forces and Berry phases, and HSE06 perturbation theory for the electronic permittivity, at 0 K, in its magnetic order", "program": "dft", "known_error": "In our tests of this method on magnetic insulators in which HSE06 gave a value, most of them with a U, the electronic permittivity was typically 5% from the measured one (12 crystals, whose mean errors reached 10%), and the static one typically 7% (15, many measured at room temperature, whose mean errors reached 21%)."}, "notes": ["The indices and the reflectance, at normal incidence, hold well below the gap and above the vibrations, and the polarisability is by Clausius and Mossotti's relation. A single permittivity is a mean over directions, and the single index and the reflectance follow from the mean electronic permittivity. The principal indices are listed lowest first, and the birefringence is their spread.", "Tensors have x along a and y in the plane of a and b, and a Born tensor is that of the atom at its site's listed position, with a row for each direction of the field. An element's sites are numbered in the structure's order.", "The listed frequencies are harmonic, at Γ and transverse, with each degenerate set given once. Stability away from Γ wasn't calculated.", "The remaining notes are on the crystal's structure and ground state.", "In our tests on oxides of divalent Mn or Ni, the gap in r²SCAN with a U was mostly too narrow, by up to 1.8 eV.", "r²SCAN+U can choose the wrong magnetic order, or give one to a crystal that really has none."], "caution": "Some of these results are doubtful; see the notes after them.", "values": {"static_permittivity": 9.24, "electronic_permittivity": 3.79, "ionic_permittivity": 5.45, "refractive_index": 1.95, "principal_refractive_indices": [1.909, 1.952, 1.983], "birefringence": 0.074, "reflectance_below_the_gap": 0.103, "electronic_polarisability_Å3_per_formula_unit": 9.61, "static_permittivity_tensor": [[9.35, 0, 0], [0, 8.87, 0], [0, 0, 9.51]], "electronic_permittivity_tensor": [[3.93, 0, 0], [0, 3.81, 0], [0, 0, 3.64]], "born_charges_e": [{"site": "Ni1", "mean": 2.06, "tensor": [[2.3, -0.21, 0], [-0.04, 1.88, 0], [0, 0, 1.98]]}, {"site": "Ni2", "mean": 2.1, "tensor": [[1.91, 0.01, 0], [-0.06, 2.2, 0], [0, 0, 2.19]]}, {"site": "Ni3", "mean": 2.08, "tensor": [[2.17, 0.05, 0], [0.06, 2.08, 0], [0, 0, 1.99]]}, {"site": "Ga", "mean": 3.28, "tensor": [[3.29, -0.1, 0], [-0.22, 3.05, 0], [0, 0, 3.5]]}, {"site": "B", "mean": 2.33, "tensor": [[3.14, -0.05, 0], [0.05, 3.14, 0], [0, 0, 0.71]]}, {"site": "O1", "mean": -1.91, "tensor": [[-1.94, -0.1, 0], [-0.14, -1.95, 0], [0, 0, -1.84]]}, {"site": "O2", "mean": -2.09, "tensor": [[-2.1, 0.2, 0], [0.21, -1.73, 0], [0, 0, -2.43]]}, {"site": "O3", "mean": -1.86, "tensor": [[-2.75, 0, 0], [0.03, -1.57, 0], [0, 0, -1.26]]}, {"site": "O4", "mean": -1.95, "tensor": [[-1.96, -0.46, 0], [-0.53, -2.53, 0], [0, 0, -1.36]]}, {"site": "O5", "mean": -1.96, "tensor": [[-1.96, 0.59, 0], [0.45, -2.52, 0], [0, 0, -1.4]]}], "infrared_active_frequencies_cm-1": [122, 125, 148, 151, 160, 171, 177, 178, 198, 210, 227, 250, 258, 275, 277, 296, 300, 310, 328, 328, 334, 352, 359, 363, 369, 374, 380, 440, 459, 476, 482, 486, 534, 547, 625, 632, 653, 657, 660, 674, 691, 953, 959, 1235, 1253, 1299, 1315], "permittivity_that_each_adds": [0.01, 0.1, 0.1, 0.01, 0.0, 0.05, 0.05, 0.0, 0.01, 0.05, 0.04, 0.08, 0.01, 0.06, 0.79, 0.3, 0.01, 0.02, 0.02, 0.01, 0.7, 0.11, 0.11, 0.84, 0.11, 0.14, 0.02, 0.01, 0.38, 0.1, 0.42, 0.11, 0.14, 0.0, 0.02, 0.01, 0.01, 0.0, 0.01, 0.0, 0.09, 0.0, 0.0, 0.18, 0.13, 0.06, 0.01], "other_optical_frequencies_cm-1": [71, 91, 98, 124, 129, 130, 153, 155, 165, 170, 178, 182, 201, 234, 252, 264, 267, 281, 285, 288, 297, 301, 308, 312, 317, 323, 324, 325, 351, 354, 362, 369, 385, 386, 436, 452, 469, 474, 478, 499, 514, 547, 582, 602, 629, 643, 646, 670, 670, 689, 690, 690, 953, 954, 1244, 1308, 1320, 1359], "highest_polar_longitudinal_frequency_cm-1": 1373}, "structure": {"cell": {"a": 9.255, "b": 12.168, "c": 2.964}, "sites": [["Ni", "2a", 0, 0, 0], ["Ni", "2d", 0, 0.5, 0.5], ["Ni", "4g", 0.0012, 0.2816, 0], ["Ga", "4h", 0.2385, 0.8841, 0.5], ["B", "4h", 0.2288, 0.1389, 0.5], ["O", "4g", 0.11, 0.8567, 0], ["O", "4g", 0.1205, 0.4215, 0], ["O", "4h", 0.1231, 0.6403, 0.5], ["O", "4h", 0.1523, 0.0411, 0.5], ["O", "4h", 0.1543, 0.2376, 0.5]], "relaxed_in": "r²SCAN+U (U = 2.4 eV on Ni)", "starting_structure": "a measured one from the Crystallography Open Database"}, "ground_state": {"method": "r²SCAN+U", "program": "dft", "energy_above_hull_meV_per_atom": 0, "magnetic_order": "antiferromagnetic"}, "notes_on_the_results": {"notes": ["Perturbation theory here doesn't take r²SCAN with spin, so the electronic permittivity is HSE06's, on the same structure. The field's k-mesh was a little too coarse. So HSE06's response is corrected by half of the change that PBEsol+U shows from that mesh to a converged one, since HSE06's electronic permittivity changed by about that share in our tests. Uncorrected, the mean electronic permittivity is 3.77.", "Of the 5.45 that the ions add to the mean permittivity, 0.84 comes from the vibration at 363 cm⁻¹ (kinetic energy 68% O and 17% Ni), 0.79 from that at 277 cm⁻¹ (73% O and 16% Ni) and 0.70 from that at 334 cm⁻¹ (57% O and 30% Ni). The lowest vibration that adds 0.1 or more is at 125 cm⁻¹ (66% Ni, 21% O and 13% Ga), and adds 0.10. The polar vibrations' mean frequency, weighted by what each adds and taken over inverse squares, is 311 cm⁻¹.", "The lowest optical vibration's kinetic energy is 48% Ni, 27% O and 25% Ga, and the highest one's 71% B and 29% O.", "The structure's symmetry forbids piezoelectricity.", "For comparison, the crystal was relaxed again and calculated wholly in PBEsol, with a U of 6.2 eV on Ni. Its volume there is 0.2% larger. That gives a mean electronic permittivity of 4.23 and a static one of 9.86, with the lowest vibration at 70 cm⁻¹. That relaxation, and any run in PBEsol with phonons or Berry phases, count in this record's times, but not in its values."]}, "run_times": {"this_property": ["r²SCAN+U finite-difference Γ-point phonons with their ground state (36 atoms, 28 k-points, spin-polarised): 55 min on 16 vCPUs (AMD EPYC).", "r²SCAN+U single point with Berry-phase polarisation, 37 runs (36 atoms, 48 k-points, spin-polarised): 2.1 to 6.7 min each on 16 vCPUs (AMD EPYC), summing to 2.2 h.", "HSE06 single point (36 atoms, 8 k-points, spin-polarised): 36 s on 16 vCPUs (AMD EPYC).", "HSE06 DFPT permittivity and Born charges with their ground state (36 atoms, 8 k-points, spin-polarised): 38 min on 16 vCPUs (AMD EPYC).", "PBEsol+U single point (36 atoms, 28 k-points, spin-polarised): 29 s on 4 vCPUs (AMD EPYC).", "PBEsol+U single point, 2 runs (36 atoms, 108 k-points, spin-polarised): 23 to 26 s each on 16 vCPUs (AMD EPYC).", "PBEsol+U single point with band energies, 4 runs (36 atoms, 108 k-points, spin-polarised): from 31 s (bands at 41 k-points) to 50 s (bands at 86 k-points) on 16 vCPUs (AMD EPYC), summing to 2.6 min.", "PBEsol+U DFPT permittivity and Born charges with their ground state, 2 runs (36 atoms, spin-polarised): 2.8 min (8 k-points) and 11 min (28 k-points, 112-point k-mesh for the field's response in a reduced basis) on 16 vCPUs (AMD EPYC).", "PBEsol+U relaxation (36 atoms, 28 k-points, spin-polarised, 5 steps): 15 s on 16 vCPUs (AMD EPYC).", "PBEsol+U DFPT Γ-point phonons, permittivity and Born charges with their ground state (36 atoms, 28 k-points, 112-point k-mesh for the field's response in a reduced basis, spin-polarised): 79 min on 16 vCPUs (AMD EPYC).", "Together these used 85 vCPU-hours."]}}